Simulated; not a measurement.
{"formula": "CuGa2O4", "space_group": "Imma", "property": "magnetic ground state among collinear orders", "method": {"name": "r²SCAN", "program": "dft", "known_error": "On insulators without a U in our tests, it told rightly whether a magnet has a net moment or is an antiferromagnet in 124 of 135, missed measured ordered moments by 0.4 μB on average, and gave an order to 9 of 22 that really have none."}, "notes": ["The moments are spins alone, and a site's is that within a sphere whose radius is about 0.4 of its atom's shortest bond.", "A label such as O1 counts that element's sites, in the structure's order."], "caution": "Some of these results are doubtful; see the notes after them.", "values": {"magnetic_order": "antiferromagnetic", "kind_of_order_is_decided_in_this_method": true, "net_moment_μB_per_formula_unit": 0.0, "site_moments_μB": {"Cu": [0.68, -0.68], "O1": [0.13, -0.13, 0.0]}, "list_of_orders": [{"order": "spins opposed in none of the Cu–Cu pairs at 2.84 Å, half at 5.23 Å and all at 5.79 Å", "energy_meV_per_magnetic_atom": -2.3}, {"order": "the ground state's order (spins opposed in half of the Cu–Cu pairs at 2.84 Å, half at 5.23 Å and all at 5.79 Å)", "energy_meV_per_magnetic_atom": -2.1}, {"order": "parallel spins", "energy_meV_per_magnetic_atom": 0}, {"order": "spins opposed in half of the Cu–Cu pairs at 2.84 Å, half at 5.23 Å and none at 5.79 Å", "energy_meV_per_magnetic_atom": 2.0}, {"order": "spins opposed in all of the Cu–Cu pairs at 2.84 Å, half at 5.23 Å and all at 5.79 Å", "energy_meV_per_magnetic_atom": 8.6}]}, "structure": {"cell": {"a": 5.673, "b": 5.782, "c": 8.718}, "sites": [["Cu", "4c", 0.25, 0.25, 0.25], ["Ga", "4a", 0, 0, 0], ["Ga", "4e", 0, 0.25, 0.6402], ["O", "8h", 0, 0.0148, 0.2329], ["O", "8i", 0.2354, 0.25, 0.9866]], "relaxed_in": "r²SCAN", "starting_structure": "a calculated one from the Materials Project"}, "ground_state": {"method": "r²SCAN", "program": "dft", "energy_above_hull_meV_per_atom": 35}, "notes_on_the_results": {"notes": ["By their coarse meshes of k-points, the list's energies can be several meV off.", "Learned potentials relaxed some other structures of this formula and put them higher, and DFT didn't calculate them, so one may still be lower.", "Spins are opposed in half of the Cu–Cu pairs at 2.84 Å. The spins form (110) layers 2.0 Å apart, two up and two down.", "This is the lowest state found from nine collinear starts. The list's distances and energies, per Cu, are from rougher runs with fewer k-points, on the structure relaxed from parallel spins. With the two compared states relaxed and with the full k-points, this state lies 2.6 meV per Cu below parallel spins. The order that is lowest in the list ends 0.3 meV per Cu above this one. The list leaves out further states, from +4.5 up.", "Without a U, the gap in r²SCAN of a compound with moments on an open d shell can be several times too narrow."]}}